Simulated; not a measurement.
{"formula": "Sr3CaSb2", "space_group": "Immm", "property": "optical response and colour of a metal", "method": {"name": "r²SCAN+rVV10", "program": "dft", "known_error": "In our tests on 21 metals, its reflectance near 633 nm missed the measured one by 4 percentage points in the median, but by 19 to 28 in copper, TiN and AuAl₂, and in an earlier test by 38 in VN."}, "notes": ["The spectrum is that of independent particles, without local fields or spin–orbit coupling. The free electrons' damping isn't calculated, but taken as 0.1 eV. The transitions between bands are smeared by 0.1 eV, and their lifetimes, which would smooth peaks and dips, are left out.", "A reflectance is a flat surface's at normal incidence, and the colour is that of its mirror reflection in daylight. They and ε are means over polarisations. The film is free-standing and has that mean ε, and the sunlight is AM1.5G. The sphere is far smaller than the wavelength, and a value for a range is a mean over photon energy. The dip is the lowest clear local minimum from 390 to 750 nm, and its place is only rough."], "caution": "Some of these results are doubtful; see the notes after them.", "values": {"unscreened_plasma_energy_of_free_electrons_eV": null, "polarisation_of_plasmon_and_onset": "none, as they are those of the mean ε", "lowest_plasmon_eV": null, "interband_onset_eV": null, "reflectance_percent": {"450 nm": 42, "550 nm": 31, "633 nm": 27, "650 nm": 26}, "permittivity_at_633_nm": {"ε1": 8.7, "ε2": 3.6}, "dip_in_reflectance": {"wavelength_nm": 670, "reflectance_percent": 26}, "interband_ε2": {"0.5 eV": 3.8, "0.75 eV": 3.2, "1 eV": 3.2, "1.25 eV": 4.1, "1.5 eV": 4.8, "2 eV": 3.5, "3 eV": 17, "5 eV": 5.4}, "colour_CIELAB": {"L*": 62, "a*": 0, "b*": -13, "C*": 13}, "sunlight_absorbed_by_an_opaque_piece_percent": 68, "daylight_through_a_10_nm_film_percent": 55, "width_of_hyperbolic_range_eV": 0.0, "absorption_of_a_small_sphere_in_water_um2_per_um3": {"400 to 700 nm": 7.1, "700 to 1350 nm": 3.3}, "mean_interband_ε2_from_800_to_2500_nm": 3.7}, "structure": {"cell": {"a": 4.932, "b": 4.966, "c": 17.505}, "sites": [["Sr", "2a", 0, 0, 0], ["Sr", "4j", 0.5, 0, 0.1761], ["Ca", "2c", 0.5, 0.5, 0], ["Sb", "4j", 0.5, 0, 0.3668]], "relaxed_in": "r²SCAN+rVV10", "starting_structure": "a calculated one from the Alexandria database"}, "ground_state": {"method": "r²SCAN+rVV10", "program": "dft", "energy_above_hull_meV_per_atom": 26, "magnetic_order": "none"}, "notes_on_the_results": {"notes": ["In this method it is a semimetal, whose few free carriers depend on how the Fermi level is smeared. Their plasma energy comes out about 0.7 eV (0.8 along a, 0.8 along b and 0.3 along c), which is too rough to count as a value, and the plasmon gets none either.", "Up to 8 eV, the mean ε₂ of the transitions between bands has local peaks of 6.1 at 1.6 eV and 17 at 3.0 eV. It is already over 1 at 0.3 eV, the lowest energy that is looked at, so no onset is given.", "At 633 nm, depending on the polarisation, it reflects 28% along a, 27% along b and 25% along c, a contrast of 3 points.", "Between 0.5 and 5 eV, a small sphere of it in water absorbs with its most prominent peak at 1.76 eV, where its cross-section for each volume is 6.7 μm² per μm³ and ε is 5.5 + 5.8i for the polarisation that absorbs most. By 5 eV that cross-section has risen further, to 77. The sphere's plasmon needs ε₁ near −3.5 and a small ε₂.", "From 3.79 eV to 4.36 eV, ε₁ is negative for one polarisation and positive for another, and that is the widest of several such stretches. But to count as hyperbolic it has to be larger in size than ε₂ in both, and no such range is 0.05 eV wide. Within that stretch it comes nearest at 3.91 eV, where ε is 1.4 + 9.2i along a, −0.30 + 9.7i along b and −1.5 + 9.3i along c."]}, "run_times": {"this_property": ["r²SCAN+rVV10 single point with independent-particle optics (6 atoms, 320 k-points, 160-point k-mesh for the optics, 113 bands, k·p interpolation between the k-points): 72 s on 4 vCPUs (AMD EPYC)."]}}